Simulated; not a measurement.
{"formula": "C11H13N3O3", "space_group": "P-1", "property": "refractive index and optical absorption", "method": {"name": "r²SCAN+rVV10 by independent particles, moved to HSE06's gap, without excitons, local fields, phonons or spin–orbit coupling", "program": "dft", "known_error": "In our tests on three crystals of molecules or rare-gas atoms the refractive index was 6 to 9% too high, partly because their relaxed cells are denser than the measured ones."}, "notes": ["Local fields, which are strong in a molecule or a molecular ion, would lower the index most along its bonds, and can halve the birefringence, though they hardly changed a carbonate's.", "The onsets rest on HSE06's gap, which is too narrow in such crystals, and leave out excitons, which lower a real edge and so take back much of that error, or reverse it. In our two tests, that gap lay 0.3 and 0.4 eV above the measured edge of absorption.", "Coordinates of k are in the reciprocal axes of the conventional cell.", "The remaining notes are on the crystal's structure and ground state.", "In a crystal of molecules, the gap in r²SCAN+rVV10 was typically 35 to 45% narrower than by G₀W₀ in our tests."], "values": {"refractive_index_at_long_wavelengths": 1.71, "electronic_permittivity": 2.93, "refractive_index_at_589_nm": 1.75, "refractive_index_at_589_nm_by_polarisation": {"at 34° from c": 1.67, "at 29° from b": 1.7, "at 33° from a": 1.87}, "birefringence_at_long_wavelengths": 0.184, "birefringence_at_589_nm": 0.199, "abbe_number": 29, "onset_of_direct_absorption_at_1_per_μm_eV": 5.01, "onset_above_band_gap_eV": 0.0, "onset_of_direct_absorption_at_10_per_μm_eV": 5.48, "direct_absorption_at_589_nm_per_μm": 0, "efficiency_of_an_ideal_solar_cell_0.5_μm_thick_by_direct_absorption_percent": 0.0}, "structure": {"cell": {"a": 6.391, "b": 7.256, "c": 11.983, "alpha": 99.3, "beta": 97.42, "gamma": 89.5}, "sites": [["C", "2i", 0.0616, 0.2038, 0.4575], ["C", "2i", 0.0577, 0.2903, 0.5693], ["C", "2i", 0.1255, 0.5433, 0.2736], ["C", "2i", 0.1323, 0.6504, 0.3924], ["C", "2i", 0.1246, 0.825, 0.6174], ["C", "2i", 0.2957, 0.2566, 0.9241], ["C", "2i", 0.2808, 0.8964, 0.1954], ["C", "2i", 0.319, 0.6813, 0.4671], ["C", "2i", 0.3149, 0.7679, 0.5791], ["C", "2i", 0.3837, 0.7122, 0.1818], ["C", "2i", 0.4388, 0.3538, 0.8664], ["H", "2i", -0.0087, 0.585, 0.2179], ["H", "2i", 0.0545, 0.2971, 0.0106], ["H", "2i", 0.1068, 0.3938, 0.2729], ["H", "2i", 0.211, 0.1574, 0.4298], ["H", "2i", 0.203, 0.3125, 0.6279], ["H", "2i", 0.1114, 0.8827, 0.1674], ["H", "2i", 0.1529, 0.8997, 0.9357], ["H", "2i", 0.1228, 0.8911, 0.7052], ["H", "2i", 0.204, 0.6896, 0.8995], ["H", "2i", 0.301, 0.9597, 0.2853], ["H", "2i", 0.35, 0.9887, 0.1467], ["H", "2i", 0.4677, 0.6342, 0.4384], ["H", "2i", 0.4593, 0.7867, 0.6382], ["O", "2i", 0.0881, 0.7751, 0.9187], ["O", "2i", 0.1521, 0.3662, 0.9674], ["O", "2i", 0.3108, 0.0891, 0.9281], ["N", "2i", 0.3139, 0.5621, 0.2204], ["N", "2i", 0.4383, 0.4127, 0.1988], ["N", "2i", 0.4127, 0.5361, 0.8537]], "relaxed_in": "r²SCAN+rVV10", "starting_structure": "a measured one from the Crystallography Open Database"}, "ground_state": {"method": "r²SCAN+rVV10", "program": "dft", "energy_above_hull_meV_per_atom": 203, "magnetic_order": "none"}, "notes_on_the_results": {"notes": ["Every transition is moved up by 0.84 eV, which makes the least direct gap 5.01 eV, as in HSE06. That is also its band gap.", "The transition across r²SCAN+rVV10's least direct gap, at a point near k = (−0.13, 0.41, 0.12), is forbidden or nearly so: its Kane energy 2|p|²/m is under 0.01 eV. The first transition at that point whose mean Kane energy is 1 eV or more lies 0.65 eV higher.", "Some polarisation reaches 1 per μm at 5.01 eV, and at 5.35 eV all of them do, a spread of 0.34 eV. The first polarisation lies at 39° from a and the last at 25° from b, 68° apart. In between, the strongest absorption falls back to 0.73 per μm, at 5.28 eV.", "Up to 12 eV, the mean ε₂, smoothed by 0.1 eV, has a peak of 5.8 at 6.0 eV.", "The remaining notes are on the crystal's structure and ground state.", "Its volume ends 9% smaller than in the measured structure from which it began. The calculation leaves out thermal and zero-point expansion."]}, "run_times": {"this_property": ["HSE06 single point with band energies (60 atoms, 12 k-points, bands at 10 k-points): 60 s on 16 vCPUs (Intel Xeon).", "r²SCAN+rVV10 single point with independent-particle optics (60 atoms, 36 k-points, 18-point k-mesh for the optics, 227 bands, k·p interpolation between the k-points): 69 s on 16 vCPUs (Intel Xeon).", "r²SCAN+rVV10 single point with independent-particle optics (60 atoms, 36 k-points, 1 k-point for the optics, 88 empty bands): 35 s on 16 vCPUs (Intel Xeon).", "Together these used 44 vCPU-minutes."]}}